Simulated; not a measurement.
{"formula": "Y2MnInC", "space_group": "P4/mmm", "property": "magnetocrystalline anisotropy and orbital moments", "method": {"name": "r²SCAN with spin–orbit coupling, in the projected form, by second variation, summed by tetrahedra", "program": "dft", "known_error": "On 20 ferromagnetic metals in our tests, given their measured structures and orders, it had the measured easy direction for 16 and the anisotropy constant within a factor of two for 10, but another order can reverse its sign. r²SCAN has no unique form for spins that can tilt. On 60 random magnets with small cells, in the DFT code but with smearing, older PAW data and coarser k-meshes, the spin–orbit part in its multicollinear form, which we trust less, differed from the projected form's by a median of 21%, and had the other sign for 6. In the projected form, second variation came within 10% of self-consistent runs for 56 of the 58 of those that had both."}, "notes": ["In the calculated order, spins are opposed in all of the Mn–Mn pairs at 4.04 Å and in none at 5.00 Å. The real crystal's pattern can be another.", "The anisotropy is for 0 K, and includes the dipolar energy. We haven't tested the orbital moments against measurements.", "The remaining notes are on the crystal's structure and ground state.", "r²SCAN can give a metal moments that are too large, or that the real one lacks, and can choose the wrong order."], "caution": "Some of these results are doubtful; see the notes after them.", "values": {"anisotropy_constant_MJ_per_m3": -0.11, "anisotropy_energy_meV_per_magnetic_atom": -0.066, "easy_plane_at_right_angles_to": "c", "direction_is_clear_of_the_k_point_error": true, "orbital_moments_μB": {"spins along c": {"Mn": 0.012, "In": 0.006}, "spins along a": {"Mn": 0.005, "In": 0.003}}}, "structure": {"cell": {"a": 5, "c": 4.038}, "sites": [["Y", "2e", 0, 0.5, 0.5], ["Mn", "1a", 0, 0, 0], ["In", "1c", 0.5, 0.5, 0], ["C", "1b", 0, 0, 0.5]], "relaxed_in": "r²SCAN", "starting_structure": "a calculated one from the Alexandria database"}, "ground_state": {"method": "r²SCAN", "program": "dft", "energy_above_hull_meV_per_atom": 0, "magnetic_order": "antiferromagnetic"}, "notes_on_the_results": {"notes": ["Spin–orbit coupling is added to the collinear state by second variation. In r²SCAN the spin moments within atomic spheres are Mn ±3.21, In ±0.04 μB.", "The spins lie in the plane at right angles to c. Along c they cost 0.066 meV per magnetic atom more, so K = −0.106 MJ/m³, to within about 0.028 from the k-points and how they are summed.", "In meV per magnetic atom, the energy along a less that along c is made of −0.028 from spin–orbit coupling in second variation with smearing, +0.008 from removing the smearing and −0.046 from the dipolar fields between the atoms (without a sample's shape). Half the change in each element's spin–orbit energy is Y +0.025, Mn −0.190, In +0.148, C +0.003. That splits what two elements cause together equally between them, and would add up to the first part if second order were exact.", "Orbital moments are means over a site's atoms, projected on orthogonalised (Löwdin) atomic orbitals, in second variation, and positive where parallel to the atom's spin.", "The elements' parts nearly cancel, so second variation may be far off a self-consistent result.", "The dipolar part is summed over the spin density of the run without spin–orbit coupling. It leaves out each atom's field on itself, taking an atom to be all the points that lie nearest to it. With touching spheres as the atoms, it would be −0.081 meV per magnetic atom, in place of −0.046.", "In its projected form, r²SCAN sees the spin density only along the direction that is being tested, so a tilt of the spins away from that direction has no exchange field.", "By the DFT code's own check, second variation's spin–orbit part may be off even in sign, through terms of higher order in the coupling or too coarse a k-mesh.", "The finest k-mesh has 1,728 points. The directions' energies are summed on it by tetrahedra, which have no smearing but converge more slowly with the k-mesh. The density, the spin and orbital moments and the elements' shares have a Gaussian smearing of 0.1 eV. The PAW data and the cutoff, of 528 eV, are the defaults of the DFT code."]}, "run_times": {"this_property": ["r²SCAN single point (10 atoms, 216 k-points, spin-polarised): 48 s on 4 vCPUs (Intel Xeon).", "NumPy and SciPy, dipolar sum over the spin density: 15 s on 4 vCPUs (Intel Xeon).", "r²SCAN single point with force-theorem magnetic anisotropy, continued from the converged state (10 atoms, 216 k-points, 1,728-point k-mesh for the non-self-consistent bands, spin-polarised): 6.7 min on 4 vCPUs (Intel Xeon).", "Together these used 31 vCPU-minutes."]}}